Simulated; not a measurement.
{"formula": "Na2W2O7", "space_group": "Cmce", "property": "the electronic and static permittivities, Born charges and optical vibrations at Γ", "method": {"name": "the dielectric response, starting from the crystal as relaxed in PBE", "program": "our DFT code", "run_in": "PBE", "as_run": ["Our DFT code calculated the response to a field and the vibrations at Γ by perturbation theory in PBE, for the relaxed crystal."], "by_quantity": ["birefringence: PBE, of the electrons alone, at long wavelengths; in size", "refractive index: PBE, of the electrons alone, at long wavelengths"], "in_general": "Perturbation theory gives the electronic permittivity and, except in most magnets, the Born charges. Where it can't take the ground state's functional, another stands in. Harmonic vibrations give the ions' part. Against measurements, r²SCAN's electronic permittivity was typically 5% off (HSE06's 2%), at worst 31% high or 66% low, and the top frequency 3%. Across 120 crystals, r²SCAN's static permittivity was typically 4% off below 20, and 21% above. Our DFT code gives the electrons' response and force constants. A repeat uses VASP. Our own scripts take slopes where runs give only forces or Berry phases, impose symmetry and sum rules, find the modes, and apply Gonze and Lee's formulas."}, "notes": ["Our DFT code calculated the response to a field and the vibrations at Γ by perturbation theory in PBE, for the relaxed crystal."], "values": {"electronic_permittivity": 3.17, "static_permittivity": 9.5, "refractive_index": 1.779, "birefringence": 0.226, "lowest_optical_vibration_at_Γ_in_cm⁻¹": 33, "highest_vibration_at_Γ_without_the_longitudinal_shift_in_cm⁻¹": 947, "highest_vibration_at_Γ_with_the_longitudinal_shift_in_cm⁻¹": 947}, "structure": {"cell": {"a": 7.282, "b": 12.123, "c": 15.06}, "sites": [["Na", "8d", 0.2492, 0, 0], ["Na", "8f", 0, 0.1697, 0.3471], ["W", "8e", 0.25, 0.4125, 0.25], ["W", "8f", 0, 0.2466, 0.5863], ["O", "8f", 0, 0.1247, 0.0318], ["O", "8f", 0, 0.1249, 0.7801], ["O", "8f", 0, 0.1409, 0.5038], ["O", "16g", 0.2035, 0.0036, 0.3376], ["O", "16g", 0.2023, 0.2328, 0.6557]], "relaxed_in": "PBE", "starting_structure": "a measured one from the Crystallography Open Database"}, "notes_on_the_results": {"notes": ["Electronic permittivity ε∞, with the ions held: 3.62 along a, 2.81 along b and 3.07 along c, with a mean of 3.17. Well below the gap and above the vibrations, the mean gives a refractive index of 1.779, and the birefringence is 0.226.", "Born charges in e, as means over directions, with their range over an element's sites: Na +1.27 to +1.30, W +3.42 to +5.60, O −2.61 to −1.38.", "Static permittivity, with the ions free and the cell held: 13.6 along a, 6.57 along b and 8.31 along c, with a mean of 9.49. Of the 6.33 that the ions add to the mean, 1.13 comes from the vibration at 145 cm⁻¹ (kinetic energy 50% O, 29% Na and 21% W), 0.97 from that at 248 cm⁻¹ (89% O and 10% W) and 0.79 from that at 566 cm⁻¹ (97% O). The lowest vibration that adds 0.1 or more is at 73 cm⁻¹ (69% W and 24% O), and adds 0.25. The polar vibrations' mean frequency, weighted by what each adds and taken over inverse squares, is 160 cm⁻¹.", "Optical vibrations at Γ, without the longitudinal shift, run from 33 to 947 cm⁻¹, and number 129. The lowest one's kinetic energy is 76% W and 20% O, and the highest one's 97% O. With the field that a long polar wave brings, the highest frequency in any direction is 947 cm⁻¹."]}, "run_times": {"this_calculation": ["Our DFT code, PBE DFPT Γ-point phonons, permittivity and Born charges with their ground state (44 atoms, 16 k-points): 15 min on 16 vCPUs (AMD EPYC)."]}}